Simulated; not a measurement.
{"formula": "Rb3PtP2", "space_group": "C2/c", "property": "plasma frequency and Fermi velocity", "method": {"name": "r²SCAN+rVV10", "program": "The DFT code and BoltzTraP2 26.3.1", "known_error": "In our tests on 28 metals, its plasma frequencies missed the measured ones by 13% in the median and were mostly too high, most of all in the magnets Fe and FeSn, at 1.7 and 2.6 times the measured."}, "caution": "Some of these results are doubtful; see the notes after them.", "structure": {"cell": {"a": 10.055, "b": 10.011, "c": 7.414, "beta": 91.75}, "sites": [["Rb", "4e", 0, 0.1101, 0.25], ["Rb", "8f", 0.1706, 0.4367, 0.481], ["Pt", "4e", 0, 0.7681, 0.25], ["P", "8f", 0.2127, 0.2363, 0.8606]], "relaxed_in": "r²SCAN+rVV10", "starting_structure": "a calculated one from the Alexandria database"}, "values": {"plasma_frequency_eV": null, "rms_fermi_velocity_1e5_m_per_s": null, "resistivity_times_mean_free_path_1e-16_ohm_m2": null}, "ground_state": {"method": "r²SCAN+rVV10", "program": "dft", "energy_above_hull_meV_per_atom": 53, "magnetic_order": "none"}, "notes_on_the_results": {"notes": ["The sums over the Fermi surface are at 300 K, without spin–orbit coupling. The plasma frequency is Drude's, unscreened. All electrons are taken to have one mean free path λ, which isn't calculated. Correlations that make electrons heavier are left out. The figures below failed a check, so they are only a guide, and aren't given as values.", "The plasma frequency is 3.14 eV along [101], 0.38 at 16° from [10−1] and 0.20 along b, with a root mean square of 1.83. The root-mean-square velocity is 4.94 × 10⁵ m/s. On their own k-mesh, these sums have 0.16 states per eV and atom at the Fermi level.", "The resistivity times λ is 27.3 × 10⁻¹⁶ Ω m² along [101], 1000 at 16° from [10−1] and 3600 along b, with a harmonic mean of 79.3. A product of over 999 isn't given as a value, since it is only rough, and the k-mesh's noise can make it far too low.", "These figures aren't quite converged: between the two densest k-meshes that were used, the lowest, the middle and the highest plasma frequency differ by 0.00, 0.05 and 0.16 eV, and their root mean square by 5%.", "A plasma frequency under 0.2 eV may be mostly the k-mesh's noise.", "These figures fail our check of the slopes at some points, where the interpolated ones are about 6% too shallow."]}, "run_times": {"this_property": ["r²SCAN+rVV10 single point with band energies, 16 runs (12 atoms, 54 k-points): from 11 s (bands at 320 k-points) to 58 s (bands at 1,854 k-points) on 16 vCPUs, summing to 8.5 min.", "BoltzTraP2, band interpolation and Boltzmann transport, 4 runs (12 atoms, 2 bands): from 2 s (171 irreducible k-points) to 8 s (1,190 irreducible k-points) on 4 vCPUs (AMD EPYC), summing to 16 s.", "BoltzTraP2, band interpolation and Boltzmann transport, 2 runs (12 atoms, 2 bands): 28 s (3,342 irreducible k-points) and 2.9 min (9,273 irreducible k-points) on 32 vCPUs (AMD EPYC).", "Together these used 4.1 vCPU-hours."]}}